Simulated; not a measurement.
{"formula": "K2SrPuF8", "space_group": "I-4m2", "property": "band gap", "method": {"name": "HSE06, without phonons or spin–orbit coupling", "program": "dft", "known_error": "We have no test on such magnets, and in our tests on four magnetic dioxides of actinides HSE06 missed the measured gap by 0.3 eV on average."}, "notes": ["The least direct gap is taken within one spin.", "HSE06's band edges were sought on its k-mesh, at points where the ground state's bands lie at or near their edges, and where its own levels pointed to a narrower gap. So a place that symmetry doesn't fix is usually taken from those bands, and is only rough.", "Spin–orbit coupling, which is left out, splits a partly filled f shell, and may change this gap markedly.", "Coordinates of k are in the reciprocal axes of the conventional cell.", "The remaining notes are on the crystal's structure and ground state.", "A partly filled 5f shell has several states in r²SCAN, and a calculation can end in one that is up to 0.1 eV per atom above the lowest, with another gap and another ranking of the magnetic orders.", "r²SCAN puts the filled 5f levels of plutonium too high and the empty ones too low, so the real gap may be much wider than r²SCAN's, as it was by 1.5 to 2 eV in our tests of three dioxides.", "r²SCAN can choose the wrong magnetic order, or give one to a crystal that really has none."], "caution": "The crystal's structure or ground state is in some doubt; see the notes after the results.", "values": {"band_gap_eV": 3.92, "gap_type": "indirect", "valence_top_at": "Γ", "conduction_bottom_at": "zone-boundary point k = (0.5, 0, 0.5)", "least_direct_gap_eV": 3.95, "least_direct_gap_at": "near k = (0.35, 0, 0)", "band_gap_with_spin_orbit_eV": null}, "structure": {"cell": {"a": 5.878, "c": 11.359}, "sites": [["K", "2a", 0, 0, 0], ["K", "2c", 0, 0.5, 0.25], ["Sr", "2b", 0, 0, 0.5], ["Pu", "2d", 0, 0.5, 0.75], ["F", "16j", 0.214, 0.2708, 0.6323]], "relaxed_in": "r²SCAN", "starting_structure": "a calculated one from the Alexandria database"}, "ground_state": {"method": "r²SCAN", "program": "dft", "energy_above_hull_meV_per_atom": 9, "band_gap_eV": 1.64, "band_gap_with_spin_orbit_eV": 1.53, "magnetic_order": "ferromagnetic", "kind_of_order_is_decided_in_this_method": false}, "notes_on_the_results": {"notes": ["Both edges belong to the majority spin.", "HSE06 with spin–orbit coupling isn't set up here for magnets. The change that the coupling makes in r²SCAN would leave a gap of 3.81 eV, but what it does to this partly filled shell there needn't hold in HSE06.", "The remaining notes are on the crystal's structure and ground state.", "The ground state's moments on plutonium are the spins alone, without the orbital moments that spin–orbit coupling brings. The real moments on plutonium, and their order, may be quite different, or they may vanish.", "The magnetic order is undecided, since the lowest states are too close to rank with confidence.", "A run with spin–orbit coupling can settle in several states, so it was started both afresh and from the saved density of a run without the coupling. The start from the density gives the values with the coupling, since it ended 205 meV per Pu atom below the fresh start, which had a gap of 0.61 eV. These starts can't rule out a still lower state. Each run that read the density was on the DFT code, and its time includes a repeat of the run that saved it."]}, "run_times": {"this_property": ["HSE06 single point with band energies, 2 runs (12 atoms, 32 k-points, bands at 3 k-points, spin-polarised): 60 to 77 s each on 16 vCPUs (Intel Xeon).", "PBEsol+U single point, 2 runs (12 atoms, 16 k-points, spin-polarised): 8 s each on 4 vCPUs (Intel Xeon).", "PBEsol+U search for the lowest filling of the orbitals (12 atoms, 16 k-points, spin-polarised, light settings): 22 s on 4 vCPUs (Intel Xeon).", "Together these used 39 vCPU-minutes."]}}